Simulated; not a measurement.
{"formula": "Cs2Pd(SeO3)2", "space_group": "C2/m", "property": "effective masses", "method": {"name": "r²SCAN without spin–orbit coupling or phonons, as the bare bands' conductivity masses, averaged over each edge's carriers at 300 K", "program": "The DFT code and BoltzTraP2 26.3.1"}, "notes": ["A carrier's mass is the harmonic mean over directions.", "The distance to the next band is the least at one k-point, among the states within 0.1 eV of the edge.", "Values are capped at 50 mₑ. A heavier mass is only rough, and the interpolation's noise can make it far too light.", "Coordinates of k are in the reciprocal axes of the conventional cell.", "The remaining notes are on the crystal's structure and ground state.", "In our tests on compounds of Rh, Ir, Pd, Pt or Au with oxygen or a halogen, the gap in r²SCAN was typically 30 to 50% narrower than HSE06's, which may itself be too wide."], "caution": "Some of these results are doubtful; see the notes after them.", "values": {"electron_mass_mₑ": 1.4, "electron_masses_by_direction_mₑ": {"along c": 0.61, "along b": 1.9, "normal to the bc plane": 29}, "electron_density_of_states_mass_mₑ": 3.4, "effective_density_of_conduction_states_at_300_K_per_cm3": 1.6e+20, "conduction_bottom_at": "near k = (1, 0.45, −0.5)", "distance_to_the_next_conduction_band_eV": 1.75, "hole_mass_mₑ": 14, "hole_masses_by_direction_mₑ": {"along b": 5.2, "at 9° from the normal to the ab plane": "over 50", "at 9° from a": "over 50"}, "hole_density_of_states_mass_mₑ": 17, "effective_density_of_valence_states_at_300_K_per_cm3": 1.8e+21, "valence_top_at": "near k = (1, 0.45, −0.5)", "distance_to_the_next_valence_band_eV": 0.18}, "structure": {"cell": {"a": 13.66, "b": 5.375, "c": 7.608, "beta": 121.32}, "sites": [["Cs", "4i", 0.1994, 0, 0.7244], ["Pd", "2a", 0, 0, 0], ["Se", "4i", 0.471, 0, 0.7006], ["O", "4i", 0.3872, 0, 0.1527], ["O", "8j", 0.0804, 0.2487, 0.231]], "relaxed_in": "r²SCAN", "starting_structure": "a calculated one from the Alexandria database"}, "ground_state": {"method": "r²SCAN", "program": "dft", "energy_above_hull_meV_per_atom": 52, "magnetic_order": "none"}, "notes_on_the_results": {"notes": ["Holes, whose edge lies at a point near k = (1, 0.45, −0.5): 5.25 mₑ along b, 51 at 9° from the normal to the ab plane and 180 at 9° from a, with a harmonic mean of 13.9. Their density-of-states mass, with all bands and valleys, is 17.2 mₑ. At the edge's own wavevector, the next band lies 0.29 eV lower. Among the states within 0.1 eV of the edge, that vertical distance falls to about 0.18 eV.", "The gap of these bands, 1.90 eV, is well under HSE06's with spin–orbit coupling, 3.38, so their edges may be other states than the real ones, or have other shapes."], "on_the_method": {"known_error": "We have no test on bands as narrow as its holes', whose masses depend strongly on the functional, and whose real carriers often hop as small polarons."}}, "run_times": {"this_property": ["r²SCAN single point with band energies, 2 runs (11 atoms, 45 k-points): 10 s (bands at 2 k-points) and 19 s (bands at 72 k-points) on 4 vCPUs (Intel Xeon).", "r²SCAN single point with band energies, 4 runs (11 atoms, 45 k-points): from 6 s (bands at 258 k-points) to 11 s (bands at 320 k-points) on 16 vCPUs, summing to 32 s.", "BoltzTraP2, band interpolation and Boltzmann transport (11 atoms, 4 bands, 564 irreducible k-points): 5 s on 4 vCPUs (Intel Xeon).", "Together these used 11 vCPU-minutes."]}}